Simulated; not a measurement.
{"formula": "AuAsOS", "space_group": "P2_1", "property": "point defect", "of": {"defect": "O vacancy", "site": ["O", "2a", 0.0804, -0.077, 0.466]}, "method": {"name": "DD-RSH-CAM supercell at one k-point, with the atoms held where r²SCAN left them after a search in PBEsol, and corrected for its size", "program": "VASP 6.6.1, with our DFT code for the band gap and the permittivities, and pydefect 0.10.1 for the correction", "known_error": "Seven anion vacancies' levels were 0.2 eV from measured ones on average."}, "notes": ["The remaining notes are on the crystal's structure and ground state.", "In our tests on compounds of Rh, Ir, Pd, Pt or Au with oxygen or a halogen, the gap in r²SCAN was typically 30 to 50% narrower than HSE06's, which may itself be too wide.", "With spin–orbit coupling a gap in r²SCAN is usually too narrow, so it needn't be nearer the real one than the gap without."], "caution": "Some of these results are doubtful; see the notes after them.", "structure": {"cell": {"a": 6.607, "b": 4.559, "c": 12.325, "beta": 98.16}, "sites": [["Au", "2a", 0.0544, 0, 0.1866], ["Au", "2a", 0.3406, 0.2102, -0.0003], ["As", "2a", 0.0335, 0.7502, 0.5926], ["As", "2a", 0.452, 0.3899, 0.7046], ["O", "2a", 0.0804, -0.077, 0.466], ["O", "2a", 0.2971, 0.6286, 0.6151], ["S", "2a", 0.2229, 0.2003, 0.8141], ["S", "2a", 0.3598, 0.2465, 0.1874]], "relaxed_in": "r²SCAN", "starting_structure": "a calculated one from the Open Quantum Materials Database"}, "values": {"host_band_gap_eV": 3.56, "stable_charges": [2, 1, 0], "further_charges_may_be_stable": true, "transition_levels": [{"charges": "+2/+1", "above_valence_band_eV": 0.7, "below_conduction_band_eV": 2.86}, {"charges": "+1/0", "above_valence_band_eV": 0.93, "below_conduction_band_eV": 2.63}]}, "ground_state": {"method": "r²SCAN", "program": "our DFT code", "energy_above_hull_meV_per_atom": 65, "magnetic_order": "none"}, "notes_on_the_results": {"notes": ["Charges from +2 to 0 were calculated, in a supercell of 64 atoms whose images lie 11.3 Å apart. There, at one mean-value k-point, away from Γ, VASP relaxed eight defect structures with PBEsol, and then, with r²SCAN, the best at each charge that the defect held. A relaxation stops, often at its first step in the second functional, once it is predicted to gain under 4 meV more in the first or 8 meV in the second, and that gain is counted. One that runs out of steps may have up to 50 meV left. The size correction (after Kumagai and Oba) uses a static permittivity of 6.1 to 8.6 by axis. Of two sites it is on the one that is lowest at a charge of +2, by 0.20 eV in PBEsol. Its other charges were started only there, and on another site its levels may differ.", "VASP then ran DD-RSH-CAM on three of the defect's structures and on the perfect cell, with the atoms held. Those are the states that were stable in r²SCAN or might become so, and the hybrid hasn't tested any other charge. The valence-band top is the perfect cell's highest level, moved by r²SCAN's step from its k-point to the true top, and the gap of 3.6 eV is DD-RSH-CAM's by our DFT code. These values leave out spin–orbit coupling, which narrows the ground state's gap by 0.14 eV. DD-RSH-CAM's share of exact exchange falls from 100% at short range to 19% at long range, which is the inverse of the crystal's electronic permittivity, and is half way between at 0.4 Å. Where a band edge is made of d levels whose shell isn't full, DD-RSH-CAM's gap can be far too wide: by 1 to 3 eV in the monoxides from MnO to NiO (Liu et al., 2020, J. Phys.: Condens. Matter 32, 015502). In our tests it is 0.7 eV too wide in TiO₂, whose shell is empty, and in LiCoO₂, whose cobalt has no moment, it is 6.5 eV where HSE06 gives 4.2.", "As the Fermi level rises through the gap, the defect's charge goes from +2 to +1, then 0. (+2/+1) lies 0.70 eV above the valence-band top and 2.86 eV below the conduction-band bottom. (+1/0) lies 0.93 eV above the valence-band top and 2.63 eV below the conduction-band bottom. No negative state was found to be stable in the gap.", "Counting from the valence-band top, the study from r²SCAN's energies, in HSE06's gap of 2.9 eV, has (+2/+1) at 0.30 eV; (+1/0) at 0.64 eV. That puts (+2/+1) 2.57 eV and (+1/0) 2.22 eV below HSE06's conduction-band bottom.", "At a charge of +2, its 2 nearest As (at first 1.78 to 1.81 Å away) move about 0.55 Å outwards. At a charge of +1, with one unpaired electron and 55% of the atoms' spin on two As and one Au, its 2 nearest As (at first 1.78 to 1.81 Å away) move by up to 0.3 Å outwards and 0.6 Å inwards. At a charge of 0, its 2 nearest As (at first 1.78 to 1.81 Å away) move by up to 0.1 Å outwards and 0.6 Å inwards.", "At a charge of +1, DD-RSH-CAM leaves a force of 1.3 eV/Å, net of any in the perfect cell, on an atom, so that state might gain up to some tenths of an eV by relaxing.", "No run was made at a negative charge, since the search stops where PBEsol shows no level of the defect's own for more electrons, so such a state isn't ruled out.", "The charge +1 is stable by only 0.12 eV, which is within this method's error, so it may not be stable at all.", "The remaining notes are on the crystal's structure and ground state.", "The crystal's relaxation moved far from the starting structure."]}, "run_times": {"this_property": ["Our DFT code, r²SCAN DFPT permittivity and Born charges with their ground state (16 atoms, 40 k-points, further k-points of its own for the field's response): 42 s on 16 vCPUs (Intel Xeon).", "Our DFT code, RPA@r²SCAN dielectric matrix at one q-point with its ground state (16 atoms, 2 k-points, 1,533 empty bands, 150 eV screening cutoff): 80 s on 16 vCPUs (Intel Xeon).", "Our DFT code, DD-RSH-CAM single point (16 atoms, 32 k-points): 3.7 min on 16 vCPUs (Intel Xeon).", "Our DFT code, DD-RSH-CAM's screened stand-in single point with band energies (16 atoms, 32 k-points, bands at 6 k-points): 5.4 min on 16 vCPUs (Intel Xeon).", "Our DFT code, r²SCAN single point (16 atoms, 32 k-points): 29 s on 4 vCPUs (Intel Xeon).", "Our DFT code, HSE06 single point with band energies (16 atoms, 32 k-points, bands at 6 k-points): 2.5 min on 16 vCPUs (AMD EPYC).", "Our DFT code, r²SCAN single point with band energies (16 atoms, 70 k-points, bands at 4 k-points): 69 s on 4 vCPUs (Intel Xeon).", "Our DFT code, r²SCAN DFPT Γ-point phonons, permittivity and Born charges with their ground state (16 atoms, 40 k-points, further k-points of its own for the field's response): 53 s on 16 vCPUs (AMD EPYC).", "pydefect, finite-size charge corrections, 9 runs: 2 to 3 s each on 4 vCPUs, summing to 21 s.", "Its runs, timed or not, include those on the perfect crystal, and the semilocal search for the defect's structures."]}}